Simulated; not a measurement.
{"formula": "Ge7Si9", "space_group": "P1", "property": "relaxed structure and formation energy", "method": {"name": "r²SCAN", "program": "dft", "known_error": "On alloys and other crystals with few anions or none in our tests, it missed measured formation enthalpies by 0.05 eV per atom and volumes by 1.5% on average. Its competing phases and elements may have used any of our builds. Put on one zero, their energies agreed within 0.13 meV per atom in nine of ten, but about one magnetic run in fifty ended in another state."}, "notes": ["A learned potential took the relaxation's first steps, and DFT finished it. No distortion of lower symmetry was looked for, except any that an order of spins or orbitals brings, so the crystal may be unstable against one.", "The hull is built from a list of measured and predicted phases of these elements, in the same method. Most of those were relaxed by a learned potential and then loosely by DFT, which in a few left the potential's cell as it was.", "A label such as Ge1 counts that element's sites, in the structure's order.", "The formation energy is relative to diamond Ge and diamond Si.", "Our list of phases has no other structure of this formula, so none was compared."], "caution": "Some of these results are doubtful; see the notes after them.", "structure": {"cell": {"a": 7.828, "b": 7.829, "c": 11.069, "alpha": 89.99, "beta": 90, "gamma": 90}, "sites": [["Ge", "1a", 0, 0, 0], ["Ge", "1a", 0.0006, 0.0043, 0.5034], ["Ge", "1a", 0.0023, 0.7458, 0.6272], ["Ge", "1a", 0.2457, 0.7484, 0.2486], ["Ge", "1a", 0.2487, 0.4961, 0.377], ["Ge", "1a", 0.2521, 0.0038, 0.3738], ["Ge", "1a", 0.4963, 0.2509, 0.6256], ["Ge", "1a", 0.4981, 0.0045, 0.9979], ["Ge", "1a", 0.4991, 0.7458, 0.122], ["Ge", "1a", 0.7452, 0.7487, 0.7531], ["Ge", "1a", 0.7463, 0.0005, 0.3769], ["Ge", "1a", 0.7481, 0.2548, 0.2487], ["Ge", "1a", 0.7524, 0.2514, 0.7525], ["Ge", "1a", 0.7525, 0.7451, 0.2507], ["Si", "1a", 0.0004, 0.4999, 0.9997], ["Si", "1a", 0.002, 0.2535, 0.1246], ["Si", "1a", 0.0018, 0.2542, 0.6276], ["Si", "1a", 0.2462, 0.2519, 0.7518], ["Si", "1a", 0.2485, 0.0005, 0.8713], ["Si", "1a", 0.2491, 0.4995, 0.8754], ["Si", "1a", 0.2499, 0.2517, 0.2468], ["Si", "1a", 0.2525, 0.7482, 0.7522], ["Si", "1a", 0.4959, 0.2542, 0.124], ["Si", "1a", 0.4958, 0.749, 0.6252], ["Si", "1a", 0.4977, 0.4958, 0.9977], ["Si", "1a", 0.4976, 0.9974, 0.5027], ["Si", "1a", 0.5007, 0.5025, 0.5011], ["Si", "1a", 0.749, 0.4989, 0.8796], ["Si", "1a", 0.7496, 0.001, 0.8756], ["Si", "1a", 0.7494, 0.4993, 0.3797], ["Si", "1a", 0.9974, 0.496, 0.5017], ["Si", "1a", 0.9991, 0.7463, 0.1227]], "relaxed_in": "r²SCAN", "before_relaxation": {"source": "a calculated one from the Open Quantum Materials Database", "space_group": "P1", "cell": {"a": 7.88, "b": 7.88, "c": 11.148, "alpha": 89.99, "beta": 90, "gamma": 90}, "sites": [["Ge", "1a", 0, 0, 0], ["Ge", "1a", 0.0005, 0.005, 0.5034], ["Ge", "1a", 0.0033, 0.7451, 0.6267], ["Ge", "1a", 0.245, 0.7487, 0.2487], ["Ge", "1a", 0.2489, 0.4956, 0.377], ["Ge", "1a", 0.2528, 0.0045, 0.374], ["Ge", "1a", 0.4958, 0.2511, 0.6251], ["Ge", "1a", 0.4984, 0.0052, 0.9979], ["Ge", "1a", 0.4991, 0.7451, 0.1219], ["Ge", "1a", 0.7449, 0.7488, 0.7527], ["Ge", "1a", 0.7456, 0.0006, 0.3768], ["Ge", "1a", 0.7482, 0.2555, 0.2483], ["Ge", "1a", 0.7532, 0.2514, 0.7522], ["Ge", "1a", 0.7534, 0.7447, 0.2505], ["Si", "1a", 0.0005, 0.5001, 0.9995], ["Si", "1a", 0.003, 0.2543, 0.1244], ["Si", "1a", 0.0025, 0.255, 0.6273], ["Si", "1a", 0.2455, 0.252, 0.7519], ["Si", "1a", 0.2487, 0.0005, 0.871], ["Si", "1a", 0.2494, 0.4996, 0.8755], ["Si", "1a", 0.2502, 0.2517, 0.2465], ["Si", "1a", 0.2534, 0.7483, 0.7523], ["Si", "1a", 0.4954, 0.255, 0.1241], ["Si", "1a", 0.4953, 0.749, 0.6248], ["Si", "1a", 0.4979, 0.4951, 0.9974], ["Si", "1a", 0.4978, 0.9968, 0.503], ["Si", "1a", 0.5016, 0.5034, 0.5008], ["Si", "1a", 0.749, 0.499, 0.8799], ["Si", "1a", 0.7497, 0.0011, 0.8754], ["Si", "1a", 0.7496, 0.4994, 0.3797], ["Si", "1a", 0.9968, 0.4953, 0.5011], ["Si", "1a", 0.9993, 0.7458, 0.1223]]}}, "values": {"formation_energy_eV_per_atom": 0.009, "energy_above_hull_meV_per_atom": 9, "cohesive_energy_eV_per_atom": 4.31, "band_gap_eV": 0.68, "gap_is_direct": false, "least_direct_gap_eV": 0.78, "density_g_per_cm3": 3.73, "volume_Å3_per_atom": 21.2, "magnetic_order": "none", "dimensions_of_bonding": 3, "is_polar": true, "nearest_neighbours_Å": {"Si–Si": 2.35, "Ge–Si": 2.38}, "neighbours": {"Ge1": "4 Si (1 at 2.40, 2 at 2.41 and 1 at 2.42 Å) [tetrahedron]", "Ge2, Ge4, Ge9 and Ge11": "1 Si at 2.38 to 2.39 Å and 3 Ge at 2.43 to 2.45 Å", "Ge3, Ge6 and Ge14": "2 Si at 2.39 to 2.40 Å and 2 Ge at 2.43 to 2.45 Å", "Ge5, Ge7, Ge8, Ge10, Ge12 and Ge13": "3 Si at 2.39 to 2.42 Å and 1 Ge at 2.43 to 2.45 Å", "Si1 and Si6": "4 Si at 2.36 to 2.38 Å [tetrahedron]", "Si2, Si3, Si5, Si7, Si9, Si13, Si14, Si16 and Si17": "2 Si at 2.35 to 2.37 Å and 2 Ge at 2.39 to 2.42 Å", "Si4, Si8, Si10 and Si11": "3 Si at 2.35 to 2.38 Å and 1 Ge at 2.39 to 2.41 Å", "Si12 and Si18": "1 Si at 2.36 to 2.37 Å and 3 Ge at 2.38 to 2.41 Å", "Si15": "4 Ge (2 at 2.39 and 2 at 2.40 Å) [tetrahedron]"}, "lowest_mixture_of_other_formulas": [{"formula": "Si", "share_of_atoms": 0.562}, {"formula": "Ge", "share_of_atoms": 0.438}], "energy_above_that_mixture_meV_per_atom": 9}, "notes_on_the_results": {"notes": ["With a gap as narrow as this crystal's, r²SCAN can put the wrong valley lowest, as it does in Ge.", "No moments survive from a start with parallel spins.", "The band gap is indirect, from Γ to the zone-boundary point k = (0, 0, 0.5). At their nearest, the two edges' k-points lie 0.28 Å⁻¹ apart. The least direct gap lies at Γ. Here k is in the reciprocal axes of the conventional cell.", "At its size, the gap in r²SCAN is typically 20 to 40% too narrow, by our tests, and can be under half the real one."]}, "run_times": {"relaxation_and_ground_state": ["The learned potential PET-MAD, first guess at the structure, which DFT may not use (32 atoms): 15 s on 4 vCPUs (AMD EPYC).", "r²SCAN single point, 2 runs (32 atoms): 29 s (18 k-points, spin-polarised) and 32 s (64 k-points) on 16 vCPUs (AMD EPYC).", "r²SCAN relaxation (32 atoms, 36 k-points, 5 steps): 39 s on 16 vCPUs (AMD EPYC).", "r²SCAN single point with band energies, 2 runs (32 atoms, 36 k-points): 63 s (bands at 67 k-points) and 97 s (bands at 130 k-points) on 16 vCPUs (AMD EPYC).", "Together these used 70 vCPU-minutes."]}}